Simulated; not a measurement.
{"formula": "SrZnF6", "space_group": "P-1", "property": "dielectric response", "method": {"name": "r²SCAN finite displacements for the vibrations and the Born charges, by forces and Berry phases, and HSE06 perturbation theory for the electronic permittivity, at 0 K, in its magnetic order", "program": "dft", "known_error": "In our tests of this method on magnetic insulators in which HSE06 gave a value, most of them with a U, the electronic permittivity was typically 5% from the measured one (12 crystals, whose mean errors reached 10%), and the static one typically 7% (15, many measured at room temperature, whose mean errors reached 21%)."}, "notes": ["Perturbation theory here doesn't take r²SCAN with spin, so the electronic permittivity is HSE06's, on the same structure.", "The indices and the reflectance, at normal incidence, hold well below the gap and above the vibrations, and the polarisability is by Clausius and Mossotti's relation. A single permittivity is a mean over directions, and the single index and the reflectance follow from the mean electronic permittivity. The principal indices are listed lowest first, and the birefringence is their spread.", "Tensors have x along a and y in the plane of a and b, and a Born tensor is that of the atom at its site's listed position, with a row for each direction of the field. An element's sites are numbered in the structure's order.", "The listed frequencies are harmonic, at Γ and transverse, with each degenerate set given once. Stability away from Γ wasn't calculated.", "The remaining notes are on the crystal's structure and ground state.", "Where the moments lie on non-metals, the gap in r²SCAN can be far narrower than a hybrid functional's.", "r²SCAN can choose the wrong magnetic order, or give one to a crystal that really has none."], "caution": "Some of these results are doubtful; see the notes after them.", "values": {"static_permittivity": 11.9, "electronic_permittivity": 3.07, "ionic_permittivity": 8.85, "refractive_index": 1.75, "principal_refractive_indices": [1.469, 1.507, 2.183], "birefringence": 0.714, "reflectance_below_the_gap": 0.075, "electronic_polarisability_Å3_per_formula_unit": 10.2, "static_permittivity_tensor": [[16.0, 2.61, -4.8], [2.61, 8.69, -2.2], [-4.8, -2.2, 11.1]], "electronic_permittivity_tensor": [[4.12, 0.65, -0.92], [0.65, 2.46, -0.26], [-0.92, -0.26, 2.62]], "born_charges_e": [{"site": "Sr", "mean": 2.61, "tensor": [[2.34, 0.38, -0.69], [-0.06, 2.64, -0.05], [0.13, -0.12, 2.85]]}, {"site": "Zn", "mean": 2.04, "tensor": [[3.2, 0.64, 0.78], [0.33, 1.45, -0.14], [-0.4, -0.57, 1.45]]}, {"site": "F1", "mean": -0.3, "tensor": [[-0.15, -0.2, -0.44], [-0.13, -0.49, -0.11], [-0.41, -0.06, -0.27]]}, {"site": "F2", "mean": -0.73, "tensor": [[-1.01, 0.06, 0.15], [0.28, -0.45, -0.08], [0.26, 0.09, -0.72]]}, {"site": "F3", "mean": -1.29, "tensor": [[-1.6, -0.36, 0.24], [-0.29, -1.11, 0.29], [0.29, 0.31, -1.16]]}], "infrared_active_frequencies_cm-1": [80, 104, 115, 140, 160, 166, 185, 229, 271, 314, 404, 457], "permittivity_that_each_adds": [3.44, 1.37, 0.53, 0.77, 0.3, 1.05, 0.11, 0.81, 0.09, 0.07, 0.07, 0.23], "other_optical_frequencies_cm-1": [82, 106, 167, 210, 227, 259, 285, 393, 438], "highest_polar_longitudinal_frequency_cm-1": 508}, "structure": {"cell": {"a": 4.292, "b": 4.851, "c": 5.162, "alpha": 79.33, "beta": 91.16, "gamma": 82.56}, "sites": [["Sr", "1a", 0, 0, 0], ["Zn", "1h", 0.5, 0.5, 0.5], ["F", "2i", 0.1321, 0.7353, 0.6228], ["F", "2i", 0.2133, 0.4367, 0.1971], ["F", "2i", 0.4618, 0.1652, 0.7553]], "relaxed_in": "r²SCAN", "starting_structure": "a calculated one from the Alexandria database"}, "ground_state": {"method": "r²SCAN", "program": "dft", "energy_above_hull_meV_per_atom": 93, "magnetic_order": "ferromagnetic", "kind_of_order_is_decided_in_this_method": false}, "notes_on_the_results": {"notes": ["Of the 8.85 that the ions add to the mean permittivity, 3.44 comes from the vibration at 80 cm⁻¹ (kinetic energy 61% F and 33% Sr), 1.37 from that at 104 cm⁻¹ (40% Sr, 32% Zn and 28% F) and 1.05 from that at 166 cm⁻¹ (46% F, 32% Sr and 21% Zn). The polar vibrations' mean frequency, weighted by what each adds and taken over inverse squares, is 104 cm⁻¹.", "The lowest optical vibration's kinetic energy is 61% F and 33% Sr, and the highest one's 72% F and 27% Zn.", "Where the gap without exact exchange is narrow or closed, as it is here, HSE06's electronic permittivity can be far off.", "The structure's symmetry forbids piezoelectricity.", "A comparison in PBEsol, on the crystal relaxed again, gave no result. In PBEsol the crystal has no gap, so it screens a steady field completely. That relaxation, and any run in PBEsol with phonons or Berry phases, count in this record's times, but not in its values.", "The remaining notes are on the crystal's structure and ground state.", "Started from a learned potential's guess instead, DFT relaxes the crystal into another form, with space group R-3 and 12.29 Å³ per atom, which is 6 meV per atom lower, and which the energy above the hull doesn't count.", "The magnetic order is undecided, since the lowest states are too close to rank with confidence.", "The gap depends on the order: in r²SCAN and on the same k-points, another state, with opposed spins and no net moment, has a gap that is 0.27 eV wider."]}, "run_times": {"this_property": ["r²SCAN finite-difference Γ-point phonons with their ground state (8 atoms, 392 k-points, spin-polarised): 5.3 min on 16 vCPUs (Intel Xeon).", "r²SCAN single point with Berry-phase polarisation, 25 runs (8 atoms, 504 k-points, spin-polarised): 12 to 47 s each on 16 vCPUs (Intel Xeon), summing to 12 min.", "HSE06 single point (8 atoms, 75 k-points, spin-polarised): 31 s on 16 vCPUs (Intel Xeon).", "HSE06 DFPT permittivity and Born charges with their ground state (8 atoms, 75 k-points, further k-points of its own for the field's response, spin-polarised): 5.3 min on 16 vCPUs (Intel Xeon).", "PBEsol single point (8 atoms, 96 k-points, spin-polarised): 13 s on 4 vCPUs (Intel Xeon).", "PBEsol single point (8 atoms, 896 k-points, spin-polarised): 21 s on 16 vCPUs (Intel Xeon).", "PBEsol relaxation, 2 runs (8 atoms, spin-polarised): 20 s (360 k-points, 3 steps) and 21 s (196 k-points, 8 steps) on 16 vCPUs (Intel Xeon).", "PBEsol single point with band energies, 5 runs (8 atoms, 896 k-points, spin-polarised): from 9 s (bands at 44 k-points) to 33 s (bands at 560 k-points) on 16 vCPUs, summing to 1.8 min.", "Together these used 7.1 vCPU-hours."]}}